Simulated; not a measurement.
{"material": "amorphous C₅₆B₄₄ at 2.977 g/cm³", "family": "covalent amorphous films", "design": {"base": "B", "second": "C", "second_percent": 56, "third": null, "third_percent": 0, "fourth": null, "fourth_percent": 0, "packing": 100}, "nominal_atomic_percent": {"B": 44.0, "C": 56.0}, "method": "One cell of this glass, which learned potentials quenched from the melt and DFT then relaxed. One cell's values scatter about the glass's. Springs hindered gas molecules from forming while it was hot, and where there is Si they also hinder any O from bonding to C or H. The density is an input. So fast a quench leaves far more dangling bonds than a real film has, and the composition may really crystallise or unmix. VASP then calculated the cells in r²SCAN+rVV10 at one k-point, without spin. A cell counts as relaxed if no force is over 0.15 eV/Å. A learned potential proposes how the ions follow a strain or a field, and directions in which it slides are pinned. That can leave one cell's modulus a fifth too high. The moduli are Voigt's averages, an upper bound. Neighbours are counted within 0.4 Å of the sum of their covalent radii but not across four-membered rings, and their means are over the atoms other than hydrogen. The mean bond length averages each kind of bond's median, and leaves out bonds to hydrogen. The formation energy is from the elements' crystals and molecules, whose runs had their own cutoff and k-meshes, with no correction. The electrons' responses are plain r²SCAN's. The spectrum is of independent electrons on a finer mesh, with the empty bands raised by HSE06's shift. The index is at 633 nm, from ε∞ in a finite field, with that spectrum's dispersion. A defect's absorption can pull a cell's index below √ε∞.", "check_against_measurements": {"summary": "Against measurements on deposited films, at their measured densities, this method's mean error, and its root-mean-square error in a change, were: Young's modulus 15% high and 31% (9 cases, and 4 with no value); index 31% high and 76% (10 cases, and 7 with no value); dielectric constant κ 4% low and 23% (13 cases, and 1 with no value). Over amorphous materials of all sorts, they were 1% high and 2% for 50 bond lengths, and 1% high and 13% for 53 coordination numbers. The index did no better than predicting no change. No formation energy or thermal conductivity was compared.", "properties": {"Young's modulus": {"bar": "missed, with an error in a change of 31%, against a bar of 22% and 143% for predicting no change", "least_change_taken_as_resolved": "37%"}, "dielectric constant κ": {"bar": "missed, with an error in a change of 23%, against a bar of 15% and 40% for predicting no change", "least_change_taken_as_resolved": "27%"}, "mean bond length": {"bar": "missed, with an error in a change of 2.7% among films, against a bar of 2% and 22% for predicting no change", "least_change_taken_as_resolved": "4%"}, "mean coordination number": {"bar": "missed, with an error in a change of 13% (15% among films), against a bar of 10% and 69% for predicting no change", "least_change_taken_as_resolved": "17%"}}, "failed": {"refractive index": "an error in a change of 76%, against a bar of 3.5% and 18% for predicting no change"}}, "atoms_in_the_cell": {"B": 44, "C": 56}, "density_g_per_cm3": 2.977, "mean_coordination": 4.5, "mean_bond_length_angstrom": 1.614, "formation_energy_ev_per_atom": 0.473, "pressure_gpa": 19.466, "hse06_gap_between_levels_at_gamma_ev": 1.064, "failures": ["It gave no elastic constants. The learned potential, which proposes the ions' moves, kept sliding into other minima.", "It gave no response to a field. Its ε∞ was very uneven or far too large, as a level in the gap can make it, and is left out."], "structure_from_the_learned_potential": {"cubic_cell_side_angstrom": 8.62, "positions_angstrom": {"B": [[7.802, 8.544, 0.315], [1.793, 8.342, 0.759], [4.802, 3.876, 7.957], [1.177, 2.039, 7.089], [6.72, 1.137, 3.393], [2.219, 5.696, 0.093], [1.978, 8.314, 3.563], [4.021, 4.852, 5.23], [6.365, 5.631, 2.549], [6.99, 4.785, 1.233], [3.632, 4.986, 0.693], [4.76, 0.756, 1.091], [4.992, 8.272, 3.287], [1.129, 4.372, 5.541], [6.573, 4.155, 4.765], [6.42, 5.798, 8.273], [2.65, 2.713, 4.469], [8.325, 1.354, 2.648], [3.596, 2.701, 2.955], [0.854, 6.129, 5.687], [7.972, 2.631, 0.26], [2.353, 0.732, 2.156], [6.051, 2.618, 8.346], [6.062, 2.624, 2.438], [0.613, 5.705, 2.49], [7.136, 0.323, 1.775], [1.088, 4.557, 8.058], [0.764, 6.125, 0.659], [7.834, 4.744, 2.859], [5.349, 6.874, 0.219], [2.367, 3.463, 7.028], [2.353, 6.134, 1.778], [3.464, 6.701, 4.628], [6.917, 6.191, 5.833], [4.339, 1.954, 4.585], [1.019, 1.505, 1.562], [6.106, 7.472, 7.363], [2.726, 1.912, 7.752], [3.762, 4.6, 2.297], [2.215, 3.613, 2.672], [2.232, 5.418, 4.592], [5.489, 8.297, 5.103], [0.251, 8.358, 3.566], [8.249, 3.391, 6.319]], "C": [[0.439, 7.646, 0.018], [1.579, 2.953, 1.355], [8.266, 2.234, 7.381], [8.187, 1.276, 1.064], [5.488, 1.15, 8.316], [3.107, 8.081, 8.403], [2.026, 5.105, 3.048], [2.999, 8.258, 4.73], [8.539, 4.841, 1.324], [2.819, 2.473, 0.63], [3.679, 7.224, 2.004], [6.798, 0.365, 4.716], [6.522, 6.421, 1.187], [8.602, 0.15, 6.228], [3.325, 0.444, 7.222], [6.709, 0.202, 7.856], [5.634, 7.034, 5.936], [7.319, 5.313, 7.051], [7.482, 7.453, 1.484], [1.228, 1.013, 5.899], [3.536, 1.666, 1.663], [4.957, 5.386, 3.077], [4.234, 7.832, 0.748], [8.354, 7.249, 2.59], [5.219, 2.034, 6.073], [1.748, 7.276, 6.613], [5.136, 4.397, 4.215], [7.524, 1.024, 6.833], [3.906, 6.114, 7.181], [2.39, 8.606, 6.029], [3.403, 3.309, 8.208], [5.678, 3.265, 6.866], [0.294, 3.209, 4.869], [0.523, 3.686, 0.63], [6.758, 4.061, 6.294], [0.206, 5.011, 6.887], [8.082, 8.171, 4.922], [7.422, 2.461, 3.131], [4.718, 5.461, 8.24], [7.812, 3.582, 3.915], [1.25, 1.958, 4.629], [4.376, 6.233, 5.892], [7.833, 6.215, 3.462], [2.764, 3.949, 5.506], [5.01, 3.047, 3.513], [8.079, 6.606, 4.911], [4.56, 1.165, 7.164], [4.26, 0.364, 4.426], [2.698, 6.727, 7.634], [2.37, 7.774, 2.189], [5.759, 0.635, 2.315], [6.311, 3.369, 0.973], [4.397, 6.777, 3.265], [0.6, 7.817, 7.226], [6.5, 1.256, 5.793], [1.111, 1.087, 3.342]]}}, "structure_relaxed_by_dft": {"cubic_cell_side_angstrom": 8.62, "positions_angstrom": {"B": [[7.771, 8.594, 0.354], [1.815, 8.365, 0.748], [4.882, 3.907, 8.011], [1.223, 1.974, 7.101], [6.148, 1.53, 3.571], [2.281, 5.67, 0.157], [1.932, 8.355, 3.556], [4.103, 4.749, 5.237], [6.401, 5.659, 2.575], [7.033, 4.818, 1.257], [3.656, 4.817, 0.621], [4.8, 0.714, 1.13], [4.92, 8.182, 3.216], [1.129, 4.405, 5.505], [6.623, 4.151, 4.785], [6.398, 5.803, 8.198], [2.636, 2.713, 4.457], [8.306, 1.401, 2.713], [3.6, 2.678, 2.925], [0.841, 6.139, 5.689], [7.97, 2.64, 0.28], [2.361, 0.739, 2.104], [6.077, 2.609, 8.288], [6.161, 2.828, 2.287], [0.591, 5.728, 2.492], [7.23, 0.278, 1.958], [0.915, 4.792, 8.279], [0.838, 6.225, 0.719], [7.847, 4.739, 2.848], [5.342, 6.857, 0.223], [2.65, 3.368, 6.919], [2.284, 6.214, 1.831], [3.427, 6.656, 4.603], [6.921, 6.219, 5.887], [4.418, 1.875, 4.565], [1.023, 1.546, 1.597], [6.081, 7.513, 7.338], [2.806, 1.894, 7.754], [3.978, 4.449, 2.21], [2.279, 3.729, 2.575], [2.179, 5.479, 4.558], [5.387, 8.205, 5.039], [0.078, 8.474, 3.504], [8.336, 3.42, 6.349]], "C": [[0.446, 7.721, 0.018], [1.61, 2.969, 1.36], [8.356, 2.235, 7.422], [8.178, 1.302, 1.112], [5.485, 1.158, 8.35], [3.107, 8.044, 8.414], [1.937, 5.146, 3.058], [2.937, 8.187, 4.723], [8.571, 4.903, 1.236], [2.822, 2.444, 0.608], [3.669, 7.174, 2.02], [6.675, 0.348, 4.835], [6.527, 6.39, 1.155], [8.597, 0.168, 6.2], [3.346, 0.361, 7.218], [6.708, 0.238, 7.847], [5.59, 7.008, 5.939], [7.354, 5.28, 7.047], [7.507, 7.419, 1.383], [1.25, 0.989, 5.907], [3.564, 1.645, 1.659], [4.996, 5.297, 3.057], [4.246, 7.81, 0.752], [8.323, 7.266, 2.559], [5.183, 2.02, 6.081], [1.715, 7.253, 6.625], [5.202, 4.294, 4.227], [7.571, 1.074, 6.834], [3.877, 6.106, 7.155], [2.379, 8.557, 6.039], [3.442, 3.338, 8.202], [5.699, 3.256, 6.86], [0.324, 3.222, 4.863], [0.513, 3.661, 0.651], [6.804, 4.034, 6.304], [0.263, 5.002, 6.896], [7.993, 8.213, 4.904], [7.349, 2.439, 3.196], [4.725, 5.483, 8.206], [7.836, 3.626, 3.919], [1.274, 1.948, 4.627], [4.338, 6.146, 5.841], [7.766, 6.25, 3.446], [2.76, 3.927, 5.479], [5.051, 2.96, 3.437], [8.049, 6.64, 4.9], [4.535, 1.141, 7.179], [4.191, 0.301, 4.369], [2.685, 6.702, 7.646], [2.367, 7.8, 2.208], [5.815, 0.519, 2.385], [6.342, 3.444, 0.875], [4.368, 6.668, 3.272], [0.569, 7.826, 7.224], [6.491, 1.243, 5.855], [1.107, 1.093, 3.352]]}}, "run_times": ["melt and quenches on learned NEPs in LAMMPS, and an anneal on PET-MAD-S 1.6, 6 runs (100 atoms): 3,444 to 10,691 s each on 4 vCPUs (AMD EPYC, Intel Xeon).", "r²SCAN+rVV10 relaxation in VASP, 6 runs (100 atoms): 291 to 800 s each on 16 vCPUs (AMD EPYC, Intel Xeon).", "r²SCAN response to a field in VASP, 3 runs (100 atoms): 370 to 783 s each on 16 vCPUs (AMD EPYC, Intel Xeon).", "r²SCAN+rVV10 force constants in VASP, with no result, 2 runs: 164 to 336 s each on 16 vCPUs (AMD EPYC, Intel Xeon).", "r²SCAN+rVV10 elastic constants in VASP, 5 runs (100 atoms): 418 to 1,608 s each on 16 vCPUs (AMD EPYC, Intel Xeon).", "HSE06 levels in VASP, 4 runs (100 atoms): 47 to 64 s each on 16 vCPUs (AMD EPYC, Intel Xeon).", "r²SCAN optical spectrum in VASP, 4 runs (100 atoms): 152 to 222 s each on 16 vCPUs (AMD EPYC, Intel Xeon).", "r²SCAN+rVV10 elastic constants in VASP, with no result: 300 s on 16 vCPUs (AMD EPYC).", "r²SCAN response to a field in VASP, with no result: 2,059 s on 16 vCPUs (AMD EPYC).", "r²SCAN+rVV10 force constants in VASP (100 atoms): 534 s on 16 vCPUs (AMD EPYC)."]}